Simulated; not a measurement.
{"material": "amorphous Zn₅₃In₄₇ oxide", "nominal_atomic_percent": {"In": 21.03, "O": 55.26, "Zn": 23.71}, "how_its_cells_were_made": "The learned potential PET-MAD-S 1.6 cooled 6 melts of about 98 atoms (starting temperature 2700 to 3400 K) at 60 to 75 K/ps, with its pressure corrected to DFT's, to 45% of their starting temperature, and then to 300 K in a few ps. VASP, in r²SCAN+rVV10 without spin, then relaxed each glass's atoms and volume at 0 K. Springs kept the hot anions from pairing. So fast a quench leaves more disorder than a real glass has, and the composition may really crystallise or unmix.", "cell": "Number 3 of 6. One cell's values scatter about the glass's.", "atoms_in_the_cell": {"In": 20, "O": 53, "Zn": 23}, "structure": {"method": "A learned potential's quench, last relaxed in r²SCAN+rVV10 by our DFT code.", "cubic_cell_side_angstrom": 10.736, "positions_angstrom": {"In": [[0.57, 2.45, 0.57], [0.61, 9.24, 9.71], [7.21, 10.53, 3.53], [5.01, 4.97, 8.93], [3.04, 7.24, 9.91], [8.07, 10.2, 9.61], [0.5, 1.18, 8.16], [5.37, 8.77, 1.44], [8.81, 9.2, 6.65], [5.99, 7.51, 7.17], [8.51, 7.84, 1.19], [1.48, 4.43, 3.11], [6.96, 6.48, 4.15], [6.84, 4.16, 6.61], [3.59, 1.07, 3.03], [1.11, 10.14, 5.04], [8.75, 6.71, 8.66], [6.43, 3.24, 3.6], [2.22, 8.38, 2.22], [8.05, 2.94, 9.52]], "O": [[5.12, 2.28, 2.22], [10.34, 8.09, 8.33], [2.16, 6.28, 6.58], [6.71, 10.29, 1.34], [9.35, 0.16, 8.03], [0.24, 4.46, 1.33], [9.33, 6.32, 10.62], [7.82, 1.76, 3.43], [8.52, 2.97, 7.3], [5.19, 10.7, 4.09], [2.82, 3.81, 4.76], [2.81, 9.29, 9.37], [8.64, 6.4, 2.71], [0.24, 6.24, 4.18], [7.62, 7.69, 5.75], [10.08, 1.43, 1.81], [6.65, 7.33, 0.52], [0.55, 9.35, 2.98], [4.28, 0.98, 7.26], [7.02, 5.74, 8.12], [7.85, 4.58, 4.8], [5.5, 5.87, 5.76], [3.45, 10.16, 1.68], [3.84, 7.5, 1.07], [2.31, 2.68, 1.84], [4.24, 1.58, 10.44], [7.55, 10.69, 5.73], [3.81, 4.03, 7.46], [4.56, 6.94, 8.6], [7.57, 8.59, 8.39], [10.48, 8.58, 5.6], [10.19, 2.84, 9.5], [7.7, 3.93, 0.59], [1.87, 5.54, 9.5], [2.46, 1.05, 4.72], [5.49, 7.83, 3.34], [2.63, 8.67, 4.39], [4.61, 4.85, 0.22], [1.13, 0.62, 10.14], [1.2, 7.78, 0.4], [1.48, 10.36, 7.17], [2.58, 6.2, 2.97], [8.65, 9.15, 2.94], [6.2, 3.31, 8.57], [5.94, 5.11, 2.77], [6.99, 1.15, 9.83], [5.73, 2.69, 5.51], [10.37, 1.01, 5.24], [1.08, 2.97, 7.23], [4.84, 9.15, 6.56], [10.68, 3.54, 4.23], [9.51, 9.46, 0.16], [9.88, 5.65, 7.09]], "Zn": [[3.81, 2.51, 6.06], [8.76, 1.37, 6.3], [5.65, 0.36, 6.03], [3.03, 0.1, 10.59], [1.98, 6.88, 4.76], [5.13, 1.75, 8.75], [0.5, 5.93, 0.03], [3.92, 3.22, 0.85], [2.02, 4.67, 7.82], [3.33, 9.93, 7.53], [0.48, 7.16, 6.86], [9.71, 5.09, 5.04], [6.43, 5.4, 0.82], [10.01, 10.32, 1.94], [9.98, 7.87, 3.8], [4.52, 8.88, 4.66], [10.18, 3.91, 7.75], [3.74, 5.2, 5.78], [1.21, 2.48, 5.31], [4.38, 6.1, 2.43], [9.09, 4.9, 1.51], [9.7, 2.02, 3.59], [5.96, 1.24, 0.79]]}}, "density": {"method": "The volume that VASP's r²SCAN+rVV10 gave after the learned potential's quench.", "known_error": "It was 4% from the measured density (root mean square) in 45 oxide glasses and dense films.", "g_per_cm3": 6.24}, "thermal_conductivity": {"method": "Calculated by the harmonic theory of Allen and Feldman, in r²SCAN+rVV10 without spin, by our plane-wave PAW DFT code. That relaxed the cell's atoms again at its volume, to 0.003 eV/Å, and found its force constants by perturbation theory, at 500 eV and Γ. They were interpolated to 4×4×4 wavevectors, with the long-ranged forces of the Born charges. A mode's diffusivity sums its couplings to the others by the heat flux, and we gave that sum's delta function a Gaussian's standard deviation of 0.96 meV, which is four spacings of the lower half of the modes. The modes have Bose–Einstein statistics, and the structure is frozen at every temperature. Anharmonicity, the long free paths of sound waves, any electrons' heat and a film's interfaces are left out.", "known_error": "It usually reads low, and it failed its check on films. For about 55 bulk oxide glasses at room temperature, it gave a median 0.8 of the measured value, and 0.65 to 1.1 for eight in ten. About a quarter of those were measured as diffusivities, which we multiplied by our own heat capacities. For 19 oxide and nitride films the median was 0.8 too, but that range was 0.5 to 1.6, and it predicted the changes between one laboratory's films no better than assuming none. In–Zn and In–Ga–Zn oxides read 0.45 to 0.75, and no oxide of Hf or Zr could be checked. Other temperatures are nearly unchecked, and the cold values can be much lower still, as Si₃N₄'s was at 100 K.", "at_300_k_w_per_m_k": 0.738, "along_x_y_and_z_at_300_k_w_per_m_k": [0.774, 0.749, 0.692], "by_temperature_w_per_m_k": {"100 K": 0.443, "150 K": 0.564, "200 K": 0.646, "250 K": 0.701, "300 K": 0.738, "400 K": 0.783, "500 K": 0.807, "600 K": 0.821}}, "dielectric_response": {"method": "Perturbation theory in r²SCAN+rVV10 by our DFT code, on a shifted 2×2×2 mesh, with the ions' part from the harmonic modes at Γ. One soft mode can dominate that part in a cell.", "known_error": "These weren't themselves checked against measurements. In 356 oxide cells both constants were a median 2% above those of a method in VASP, whose static constant erred by about 25% against measured oxides. That one was 1.6 to 1.8 times too high for five of nine films with much La or Zr, and only 0.4 to 0.6 of the four highest measured constants, those of Nb₂O₅, SrTa₂O₆, LaLuO₃ and a bismuth borate.", "electronic_dielectric_constant": 4.54, "static_dielectric_constant": 14.3, "mean_born_charges_e": {"In": 3.2, "O": -2.12, "Zn": 2.09}}, "run_times": ["r²SCAN+rVV10 relaxation, perturbation theory with a field and Allen–Feldman sums in our DFT code (96 atoms): 723 s on 16 vCPUs (AMD EPYC)."]}